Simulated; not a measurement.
{"formula": "BeCN2", "space_group": "I-4m2", "property": "point defect", "of": {"defect": "Mg on Be's site"}, "method": {"name": "HSE06 supercell at one k-point, with the atoms held where r²SCAN left them after a search in PBEsol, and corrected for its size", "program": "VASP 6.6.1, with our DFT code for the band gap and the permittivities, and pydefect 0.10.1 for the correction"}, "notes": ["Charges from +2 to −2 were calculated, in a supercell of 80 atoms whose images lie 9.5 Å apart. There, at one mean-value k-point, away from Γ, VASP relaxed 14 defect structures with PBEsol, and then, with r²SCAN, the best at each charge that the defect held. A relaxation stops, often at its first step in the second functional, once it is predicted to gain under 4 meV more in the first or 8 meV in the second, and that gain is counted. One that runs out of steps may have up to 50 meV left. The size correction (after Kumagai and Oba) uses a static permittivity of 4.4 to 10.4 by axis.", "VASP then ran HSE06 on one of the defect's structures and on the perfect cell, with the atoms held. Those are the states that were stable in r²SCAN or might become so, and the hybrid hasn't tested any other charge. The valence-band top is the perfect cell's highest level, moved by r²SCAN's step from its k-point to the true top, and the gap of 5.0 eV is HSE06's by our DFT code.", "An electron that might trap itself beside it wasn't sought. Only the nearest neighbours are listed, so longer bonds may be left out.", "The remaining notes are on the crystal's structure and ground state.", "The gap in r²SCAN is typically 20 to 30% too narrow, by our tests."], "caution": "Some of these results are doubtful; see the notes after them.", "values": {"host_band_gap_eV": 5.01, "stable_charges": [0], "transition_levels": []}, "structure": {"cell": {"a": 2.97, "c": 8.571}, "sites": [["Be", "2a", 0, 0, 0], ["C", "2c", 0, 0.5, 0.25], ["N", "4f", 0, 0.5, 0.1076]], "relaxed_in": "r²SCAN", "starting_structure": "a calculated one from the Alexandria database"}, "ground_state": {"method": "r²SCAN", "program": "our DFT code", "energy_above_hull_meV_per_atom": 57, "magnetic_order": "none"}, "notes_on_the_results": {"notes": ["The defect is neutral at every Fermi level, with no level found in the gap. No positive state was found to be stable in the gap. No negative state was found to be stable in the gap.", "Counting from the valence-band top, the study from r²SCAN's energies, in the same gap, has no level in the gap.", "At a charge of 0, it has 4 N at 2.05 Å, where Be had 4 N at 1.75 Å.", "HSE06 often makes so wide a gap too narrow, by a few tenths of an eV or, in the widest, by over 2 eV, so levels may lie further from one edge or both than is given, and one just inside the true gap may be missed.", "The remaining notes are on the crystal's structure and ground state.", "The crystal lies 57 meV per atom above another structure of this formula, one from our own calculations in space group Cmc2_1."], "on_the_method": {"known_error": "This sort of defect wasn't checked systematically, but donors' levels deeper than 0.1 eV were 0.3 eV from measured ones on average, and anion vacancies' 0.5 eV."}}, "run_times": {"this_property": ["Our DFT code, r²SCAN single point (4 atoms, 243 k-points): 4 s on 4 vCPUs (AMD EPYC).", "Our DFT code, HSE06 single point with band energies (4 atoms, 147 k-points, bands at 4 k-points): 41 s on 16 vCPUs (AMD EPYC).", "Our DFT code, r²SCAN single point with band energies (4 atoms, 512 k-points, bands at 4 k-points): 4 s on 4 vCPUs (AMD EPYC).", "Our DFT code, r²SCAN DFPT Γ-point phonons, permittivity and Born charges with their ground state (4 atoms, 243 k-points, further k-points of its own for the field's response): 11 s on 4 vCPUs (AMD EPYC).", "pydefect, finite-size charge corrections, 12 runs: 3 to 8 s each on 4 vCPUs, summing to 71 s.", "Its runs, timed or not, include those on the perfect crystal, and the semilocal search for the defect's structures."]}}